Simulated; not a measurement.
{"formula": "Ir3PtCu2B3", "space_group": "Amm2", "property": "orbital make-up of the electronic states", "method": {"name": "r²SCAN, with Löwdin's projections of the states", "program": "our DFT code", "known_error": "In our tests on 61 crystals, our DFT code and VASP agreed within 0.05 eV on a centre and 1 point on a share nine times in ten, but another choice of orbitals often changes a share by 10 to 60% of itself, and typically moves a centre by 0.1 eV, or by 0.3 for an early metal's d and 0.7 for a metal's p."}, "notes": ["Our DFT code projects the states on free atoms' orbitals, made orthogonal by Löwdin's method, and our own script averages over energy, so counts and shares are approximate.", "A shell's centre is the mean energy of the middle 80% of its filled states, over all its element's atoms, and its marks are the means around their 10% and 90% points. Its count includes its share of the bonds, so a formally empty shell has one too.", "Energies are from the Fermi level, and states are counted down to −12 eV, or −17 for B 2p. A shell may have gaps between its marks, so its centre is a mean and needn't be a level. Weight in a distant band can pull a mark far out, and the centre too.", "Densities of states are of both spins, and are converged to about 5%, except beside narrow peaks and in dips. Those at the Fermi level are averaged over about 0.1 eV, so beside a steep edge they take in its tail.", "The rest of the states lies in shells that aren't named, such as most elements' outer s, or in no orbital, as between the atoms. Most metals' empty p shells aren't projected on, so their neighbours' counts and shares take in part of that weight.", "These states are calculated without spin–orbit coupling, which would split Ir 5d and Pt 5d."], "values": {"filled_shells": {"Ir 5d": {"electrons_per_atom": 7.8, "centre_eV": -3.98, "lower_mark_eV": -7.6, "upper_mark_eV": -1.1}, "Pt 5d": {"electrons_per_atom": 8.9, "centre_eV": -4.65, "lower_mark_eV": -7.7, "upper_mark_eV": -1.6}, "Cu 3d": {"electrons_per_atom": 9.8, "centre_eV": -2.84, "lower_mark_eV": -4.4, "upper_mark_eV": -1.6}, "B 2p": {"electrons_per_atom": 2.5, "centre_eV": -5.5, "lower_mark_eV": -8.9, "upper_mark_eV": -2.0}}, "states_at_the_fermi_level_per_eV_per_atom": 0.23, "mean_states_per_eV_per_atom_in_ranges_from_the_fermi_level": {"−1.5 to 0 eV": 0.52, "−0.3 to 0 eV": 0.25, "0 to 0.3 eV": 0.22, "0 to 1.5 eV": 0.3}, "shares_at_the_fermi_level_percent": {"Ir 5d": 42, "B 2p": 16, "Pt 5d": 11, "Cu 3d": 10, "the rest": 20}, "states_at_the_fermi_level_per_eV_per_atom_of_its_element": {"Ir 5d": 0.29, "Pt 5d": 0.24, "Cu 3d": 0.11, "B 2p": 0.11}}, "structure": {"cell": {"a": 2.803, "b": 2.881, "c": 25.373}, "sites": [["Ir", "2a", 0, 0, 0], ["Ir", "2a", 0, 0, 0.3983], ["Ir", "2b", 0.5, 0, 0.1009], ["Pt", "2b", 0.5, 0, 0.7017], ["Cu", "2a", 0, 0, 0.2733], ["Cu", "2b", 0.5, 0, 0.8278], ["B", "2a", 0, 0, 0.1626], ["B", "2b", 0.5, 0, 0.5393], ["B", "2b", 0.5, 0, 0.9314]], "relaxed_in": "r²SCAN", "starting_structure": "a calculated one, made by putting other elements into a structure from the Materials Project or the Crystallography Open Database and relaxing it with the learned potential PET-OMat"}, "ground_state": {"method": "r²SCAN", "program": "our DFT code", "energy_above_hull_meV_per_atom": 50, "magnetic_order": "none"}, "notes_on_the_results": {"notes": ["Within 1.5 eV of the Fermi level the density of states, per eV and atom and averaged over about 0.1 eV, is highest (0.95) at −1.45 eV. Within 1.5 eV of the Fermi level it is lowest (0.22) at +0.20 eV."]}, "run_times": {"this_property": ["Our DFT code, r²SCAN single point with density of states (9 atoms, 1,872 k-points, 23×23×23 k-mesh for the density of states): 2.0 min on 16 vCPUs (AMD EPYC)."]}}